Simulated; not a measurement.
{"formula": "MnP3O9", "space_group": "Cc", "property": "effective masses", "method": {"name": "r²SCAN+U without spin–orbit coupling or phonons, as the bare bands' conductivity masses, averaged over each edge's carriers at 300 K", "program": "The DFT code and BoltzTraP2 26.3.1"}, "notes": ["A carrier's mass is the harmonic mean over directions.", "The distance to the next band is the least at one k-point, among the states within 0.1 eV of the edge.", "A density-of-states mass is that of one band with both spins which would hold as many carriers.", "The moments are held in their order, which a real crystal may have lost at 300 K. Another order, even of nearly the same energy, can halve or double a heavy mass.", "These masses can depend strongly on the U, and with the same U two codes differed by a quarter in one of our tests. Real carriers in such a crystal may hop as small polarons, which are left out.", "Coordinates of k are in the reciprocal axes of the conventional cell.", "The remaining notes are on the crystal's structure and ground state.", "In our tests on oxides, the gap in r²SCAN with a U missed measured ones by 0.5 eV on average, and was about as often too wide as too narrow.", "r²SCAN+U can choose the wrong magnetic order, or give one to a crystal that really has none."], "caution": "Some of these results are doubtful; see the notes after them.", "values": {"electron_mass_mₑ": 18, "electron_masses_by_direction_mₑ": {"at 3° from a": 8.8, "along b": 29, "at 3° from the normal to the ab plane": 42}, "electron_density_of_states_mass_mₑ": 8.7, "effective_density_of_conduction_states_at_300_K_per_cm3": 6.4e+20, "conduction_bottom_at": "zone-boundary point k = (1, 0, 0)", "distance_to_the_next_conduction_band_of_its_spin_eV": 0.0, "distance_to_the_conduction_bottom_of_the_other_spin_eV": 2.23, "hole_mass_mₑ": 6.7, "hole_masses_by_direction_mₑ": {"along b": 4.4, "at 12° from the normal to the bc plane": 5.5, "at 12° from c": 24}, "hole_density_of_states_mass_mₑ": 5.2, "effective_density_of_valence_states_at_300_K_per_cm3": 3e+20, "valence_top_at": "near k = (0, 0.43, 0)", "distance_to_the_next_valence_band_of_its_spin_eV": 0.02, "distance_to_the_valence_top_of_the_other_spin_eV": 0.88}, "structure": {"cell": {"a": 13.021, "b": 6.525, "c": 9.362, "beta": 125.07}, "sites": [["Mn", "4a", 0, 0.2377, 0], ["P", "4a", 0.1402, 0.4028, 0.8252], ["P", "4a", 0.2551, 0.0463, 0.7606], ["P", "4a", 0.3551, 0.3926, 0.6656], ["O", "4a", 0.0373, 0.3386, 0.8432], ["O", "4a", 0.099, 0.498, 0.1584], ["O", "4a", 0.139, 0.0408, 0.1029], ["O", "4a", 0.2259, 0.2084, 0.8601], ["O", "4a", 0.2331, 0.4493, 0.481], ["O", "4a", 0.3221, 0.1676, 0.6895], ["O", "4a", 0.347, 0.096, 0.3997], ["O", "4a", 0.3733, 0.4734, 0.3051], ["O", "4a", 0.4662, 0.3747, 0.6558]], "relaxed_in": "r²SCAN+U (U = 1.7 eV on Mn)", "starting_structure": "a calculated one from the Alexandria database"}, "ground_state": {"method": "r²SCAN+U", "program": "dft", "energy_above_hull_meV_per_atom": 14, "magnetic_order": "ferromagnetic", "kind_of_order_is_decided_in_this_method": false}, "notes_on_the_results": {"notes": ["The gap of these bands, 1.59 eV, is well under HSE06's, 3.23, but HSE06 can overstate the gaps of such compounds, so either may be the nearer.", "The remaining notes are on the crystal's structure and ground state.", "The crystal lies 14 meV per atom above another structure of this formula, one from the Materials Project in space group Pccn.", "The magnetic order is undecided, since the lowest states are too close to rank with confidence.", "The gap depends on the order: in r²SCAN+U and on the same k-points, another state, with opposed spins and no net moment, has a gap that is 0.11 eV wider."], "on_the_method": {"known_error": "We have no test on magnets or on bands as narrow as its electrons' and holes', whose masses depend strongly on the functional and the U, and whose real carriers often hop as small polarons."}}, "run_times": {"this_property": ["r²SCAN+U single point with band energies, 6 runs (26 atoms, 120 k-points, spin-polarised): from 14 s (bands at 1 k-point) to 2.8 min (bands at 320 k-points) on 16 vCPUs, summing to 8.6 min.", "BoltzTraP2, band interpolation and Boltzmann transport (26 atoms, 4 bands, 323 irreducible k-points): 4 s on 4 vCPUs (AMD EPYC).", "Together these used 2.3 vCPU-hours."]}}